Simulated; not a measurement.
{"formula": "Li2Mg2Si4O11", "space_group": "P-1", "property": "effective masses", "method": {"name": "r²SCAN without spin–orbit coupling or phonons, as the bare bands' conductivity masses, averaged over each edge's carriers at 300 K", "program": "The DFT code and BoltzTraP2 26.3.1", "known_error": "We have no test on bands as narrow as its holes', whose masses depend strongly on the functional, and whose real carriers often hop as small polarons, while in our tests the electrons' masses of 12 semiconductors were 8% off HSE06's."}, "notes": ["A carrier's mass is the harmonic mean over directions.", "The distance to the next band is the least at one k-point, among the states within 0.1 eV of the edge.", "A density-of-states mass gives the effective density of states at 300 K, and can lie under the conductivity mass where a band isn't parabolic.", "Coordinates of k are in the reciprocal axes of the conventional cell.", "The remaining notes are on the crystal's structure and ground state.", "The gap in r²SCAN is typically 20 to 30% too narrow, by our tests."], "values": {"electron_mass_mₑ": 0.5, "electron_masses_by_direction_mₑ": {"at 6° from a": 0.47, "at 17° from [01−1]": 0.49, "at 18° from [111]": 0.55}, "electron_density_of_states_mass_mₑ": 0.5, "effective_density_of_conduction_states_at_300_K_per_cm3": 8.7e+18, "conduction_bottom_at": "Γ", "distance_to_the_next_conduction_band_eV": 1.92, "hole_mass_mₑ": 15, "hole_masses_by_direction_mₑ": {"at 12° from [101]": 8.9, "at 15° from [11−1]": 20, "at 21° from b": 28}, "hole_density_of_states_mass_mₑ": 13, "effective_density_of_valence_states_at_300_K_per_cm3": 1.1e+21, "valence_top_at": "near k = (−0.48, 0.24, 0.5)", "distance_to_the_next_valence_band_eV": 0.01}, "structure": {"cell": {"a": 6.881, "b": 7.4, "c": 8.646, "alpha": 99.35, "beta": 101.11, "gamma": 104.73}, "sites": [["Li", "2i", 0.1077, 0.2912, 0.1949], ["Li", "2i", 0.3626, 0.749, 0.8452], ["Mg", "2i", 0.1304, 0.8814, 0.6011], ["Mg", "2i", 0.382, 0.1194, 0.3906], ["Si", "2i", 0.0202, 0.7243, 0.2251], ["Si", "2i", 0.2608, 0.1071, 0.9691], ["Si", "2i", 0.2676, 0.4754, 0.5934], ["Si", "2i", 0.4586, 0.7245, 0.2327], ["O", "2i", 0.0838, 0.9108, 0.3697], ["O", "2i", 0.1006, 0.2381, 0.9425], ["O", "2i", 0.1196, 0.4606, 0.7248], ["O", "2i", 0.1747, 0.3051, 0.4345], ["O", "2i", 0.1779, 0.9046, 0.8417], ["O", "2i", 0.2086, 0.6511, 0.181], ["O", "2i", 0.3188, 0.1149, 0.1569], ["O", "2i", 0.3164, 0.6954, 0.581], ["O", "2i", 0.4364, 0.0845, 0.627], ["O", "2i", 0.4757, 0.2408, 0.9342], ["O", "2i", 0.4806, 0.4537, 0.7043]], "relaxed_in": "r²SCAN", "starting_structure": "a calculated one from the Materials Project"}, "ground_state": {"method": "r²SCAN", "program": "dft", "energy_above_hull_meV_per_atom": 13, "magnetic_order": "none"}, "run_times": {"this_property": ["r²SCAN single point with band energies, 6 runs (38 atoms, 30 k-points): from 10 s (bands at 1 k-point) to 40 s (bands at 320 k-points) on 16 vCPUs (AMD EPYC), summing to 2.7 min.", "BoltzTraP2, band interpolation and Boltzmann transport (38 atoms, 8 bands, 535 irreducible k-points): 6 s on 4 vCPUs (Intel Xeon).", "Together these used 44 vCPU-minutes."]}}